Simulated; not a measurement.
{"formula": "MgAl2O4", "space_group": "Cmcm", "property": "point defect", "of": {"defect": "Tm on Mg's site"}, "method": {"name": "HSE06 supercell at one k-point, with the atoms held where r²SCAN left them after a search in PBEsol, and corrected for its size, with the 4f electrons of Tm held in the core, as many as Tm³⁺ has", "program": "VASP 6.6.1, with our DFT code for the band gap and the permittivities, and pydefect 0.10.1 for the correction", "known_error": "This sort of defect wasn't checked systematically, but donors' levels deeper than 0.1 eV were 0.3 eV from measured ones on average, and anion vacancies' 0.5 eV; any level at which the 4f shell of Tm gains or loses an electron is missing, and so is any charge that needs one."}, "notes": ["Charges from +1 to −1 were calculated, in a supercell of 112 atoms whose images lie 10.7 Å apart. There, at one mean-value k-point, away from Γ, VASP relaxed nine defect structures with PBEsol, and then, with r²SCAN, the best at each charge that the defect held. A relaxation stops, often at its first step in the second functional, once it is predicted to gain under 4 meV more in the first or 8 meV in the second, and that gain is counted. One that runs out of steps may have up to 50 meV left. The size correction (after Kumagai and Oba) uses a static permittivity of 11.5 to 18.4 by axis.", "Only the nearest neighbours are listed, so longer bonds may be left out.", "The remaining notes are on the crystal's structure and ground state.", "The gap in r²SCAN is typically 20 to 30% too narrow, by our tests."], "caution": "Some of these results are doubtful; see the notes after them.", "values": {"host_band_gap_eV": 7.12, "stable_charges": [1, 0], "further_charges_may_be_stable": true, "transition_levels": [{"charges": "+1/0", "above_valence_band_eV": null, "below_conduction_band_eV": null}]}, "structure": {"cell": {"a": 2.775, "b": 9.17, "c": 9.372}, "sites": [["Mg", "4c", 0, 0.1113, 0.25], ["Al", "8f", 0, 0.3656, 0.0731], ["O", "4a", 0, 0, 0], ["O", "4c", 0, 0.4518, 0.25], ["O", "8f", 0, 0.2699, 0.6101]], "relaxed_in": "r²SCAN", "starting_structure": "a calculated one from the Open Quantum Materials Database"}, "ground_state": {"method": "r²SCAN", "program": "our DFT code", "energy_above_hull_meV_per_atom": 97, "magnetic_order": "none"}, "notes_on_the_results": {"notes": ["VASP then ran HSE06 on two of the defect's structures and on the perfect cell, with the atoms held. Those are the states that were stable in r²SCAN or might become so, and the hybrid hasn't tested any other charge. The valence-band top is the perfect cell's highest level, moved by r²SCAN's step from its k-point to the true top, and the gap of 7.1 eV is HSE06's by our DFT code.", "As the Fermi level rises through the gap, the defect's charge goes from +1 to 0. (+1/0) isn't settled: at a charge of 0, the study in r²SCAN, with self-interaction taken out, traps its electron, and the hybrid binds it less than that study does, and by under 0.6 eV if at all, on a structure from that study. It isn't known whether the defect can turn negative.", "Counting from the valence-band top, the study from r²SCAN's energies, in the same gap, has (+1/0) at 6.76 eV. That study's energy at a charge of 0 isn't plain r²SCAN's, whose self-interaction tends to spread a carrier. The trapped electron's energy is taken from its orbital, as calculated in the same structure without that carrier.", "At a charge of +1, it has 8 O at 2.13 to 2.48 Å, where Mg had 8 O at 2.02 to 2.56 Å.", "With self-interaction taken out, the study in r²SCAN traps an electron 0.36 eV from the conduction-band bottom, at a charge of 0. Methods can differ by half an eV or more on such a carrier, even on one structure.", "The 4f electrons of Tm are held in the core, so any band edge, level or trapping that they would bring is left out. At a charge of −1 the extra electrons spread widely from each of the search's usual starting structures that settled in PBEsol, whose conduction band lies too low. So four distorted starting structures were relaxed again at a k-point where that band lies 0.90 eV higher. The lowest structure that kept those electrons localised was relaxed in r²SCAN at the usual k-point, and kept them there too.", "These further numbers aren't settled. A state at a charge of 0 isn't counted, since a carrier is bound less than in r²SCAN with its self-interaction taken out. If it is counted, then by HSE06's own states, at +1 and 0, (+1/0) lies 0.46 eV inside the conduction band.", "No starting structure put a second electron into the first one's distortion, so a state with two may lie lower than any here, which would deepen its level or add one.", "HSE06 often makes so wide a gap too narrow, by a few tenths of an eV or, in the widest, by over 2 eV, so levels may lie further from one edge or both than is given, and one just inside the true gap may be missed.", "The remaining notes are on the crystal's structure and ground state.", "The crystal lies 97 meV per atom above another structure of this formula, a measured one (COD 9005807) in space group Fd-3m."]}, "run_times": {"this_property": ["Our DFT code, r²SCAN single point (14 atoms, 80 k-points): 6 s on 4 vCPUs (AMD EPYC).", "Our DFT code, HSE06 single point with band energies (14 atoms, 40 k-points, bands at 3 k-points): 22 s on 16 vCPUs (AMD EPYC).", "Our DFT code, r²SCAN single point with band energies (14 atoms, 225 k-points, bands at 4 k-points): 14 s on 4 vCPUs (Intel Xeon).", "Our DFT code, r²SCAN DFPT Γ-point phonons, permittivity and Born charges with their ground state (14 atoms, 80 k-points, further k-points of its own for the field's response): 14 s on 16 vCPUs (AMD EPYC).", "pydefect, finite-size charge corrections, 18 runs: 2 to 3 s each on 4 vCPUs, summing to 38 s.", "Its runs, timed or not, include those on the perfect crystal, and the semilocal search for the defect's structures."]}}